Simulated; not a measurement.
{"formula": "CoCO3", "space_group": "R-3c", "property": "relaxed structure and ground state", "method": {"name": "r²SCAN+U (U = 2.3 eV on Co)", "program": "dft", "in_general": "The crystal is relaxed with density functional theory in a plane-wave PAW code, using r²SCAN+U, with spin. That is r²SCAN, a meta-GGA functional, with Dudarev's U of 1.4 eV on Ti, 1 eV on V, 1 eV on Cr, 1.7 eV on Mn, 2.5 eV on Fe, 2.3 eV on Co, 2.4 eV on Ni, 2.7 eV on Mo and 3 eV on W. DFT starts from a learned potential's guess (PET-MAD or PET-OMat) where that lies near the starting structure, and from the starting structure too where the guess goes far. A few collinear magnetic orders are tried wherever a moment survives, and the relaxation keeps the starting symmetry unless such an order, or an order of the orbitals, lowers it. All this is at 0 K, for perfectly ordered crystals, without zero-point energy, spin–orbit coupling or long-range dispersion forces. Each U acts on the metal's d orbitals, made orthogonal to its neighbours' orbitals. Shinagawa et al. fitted the values to oxides' enthalpies and cathodes' voltages (2026, arXiv:2611.35542), and we refitted V's and Fe's to measured enthalpies, since theirs act on other orbitals and are too strong on these. With a U the d electrons can settle in several states. So where a magnetic ion's electrons have a choice of orbitals, or a magnet has little or no gap, the DFT code searches for the lowest state within the cell. Where its orbitals have less symmetry than the crystal, the atoms are free to follow. Bonding puts some charge into orbitals that are formally empty, most often under 0.4 of an electron for each orbital and spin, but up to about 0.75 in those that point at the anions around trivalent or tetravalent Mn or Ni. So a d shell's printed occupations add up to more than its ion's count, by about 0.3 for a divalent ion in an oxide, 1 for a trivalent one, 2 for a tetravalent one, and 2 to 4.5 where it is formally empty.", "caveats": ["The reference energies of O₂, F₂, Cl₂ and each metal with a U, and most values of U, were fitted to measured formation enthalpies, which may have included this crystal's."]}, "caution": "Some of these results are doubtful; see the notes after them.", "values": {"volume_Å3_per_atom": 9.37, "density_g_per_cm3": 4.22, "formation_energy_eV_per_atom": -1.523, "band_gap_eV": 3.23, "least_direct_gap_eV": 3.48, "magnetic_order": "antiferromagnetic", "net_spin_moment_μB_per_formula_unit": 0.0, "largest_atomic_spin_moment_μB": 2.64}, "structure": {"cell": {"a": 4.673, "c": 14.861}, "sites": [["Co", "6b", 0, 0, 0], ["C", "6a", 0, 0, 0.25], ["O", "18e", 0.275, 0, 0.25]], "relaxed_in": "r²SCAN+U (U = 2.3 eV on Co)", "starting_structure": "a measured one from the Crystallography Open Database", "before_relaxation": {"space_group": "R-3c", "cell": {"a": 4.662, "c": 14.963}, "sites": [["Co", "6b", 0, 0, 0], ["C", "6a", 0, 0, 0.25], ["O", "18e", 0.2766, 0, 0.25]]}}, "measured": ["Measured at an unlisted temperature: a = 4.662 Å and c = 14.963 Å (Pertlik, Acta Crystallographica C, 1986; COD 9007713). The relaxed volume is 0.2% smaller. In the measured cell, the relaxed fractional coordinates put every atom within 0.01 Å of its measured place."], "notes_on_the_results": {"notes": ["Relaxed CoCO₃: space group R-3c, 10 atoms in the primitive cell, 9.37 Å³ per atom, 4.22 g/cm³", "Neighbours: Co has 6 O at 2.11 Å [CoO₆ octahedron]. C has 3 O at 1.29 Å. O has 1 C at 1.29 Å and 2 Co at 2.11 Å. The shortest Co–Co distance is 3.66 Å.", "Formation energy: −1.523 eV per atom, from Co's fitted energy, graphite (space group P6_3/mmc) and O₂'s fitted energy.", "Magnetism: antiferromagnetic, with no net moment. Spins are opposed in all of the Co–Co pairs at 3.66 Å and in none at 4.67 Å. The spins form alternating (001) layers, 2.5 Å apart. The moments within atomic spheres, whose radii are about 0.4 of each atom's shortest bond and so grow with it, are Co ±2.64 μB.", "This is the lowest state found from seven collinear starts. On the structure relaxed from parallel spins, rougher runs with fewer k-points give the states these energies in meV per Co, by the share of Co–Co pairs that are opposed: this order (all at 3.66 Å and none at 4.67 Å), −6.5; 2/3 at 3.66 Å and 2/3 at 4.67 Å, −3.8; half at 3.66 Å and 2/3 at 4.67 Å, −3.4; half at 3.66 Å and none at 4.67 Å, −3.2; parallel, 0. With the full k-points, and relaxed only where that promised a gain, this state lies 6.5 meV per Co below parallel spins. Relaxing this order promised next to no gain, so its structure is the one to which the parallel start relaxed. The list leaves out further states, from −3.0 up.", "Occupations of the d shells' natural orbitals, out of 1 for each spin, with U = 2.3 eV on Co: Co, majority 1.00 × 3, 0.99 × 2 and minority 1.00 × 2, 0.10 × 2, 0.03.", "These electrons may settle in several states, and this is the lowest that a search found in this cell.", "Band gap (r²SCAN+U): 3.23 eV, indirect, from the zone-boundary point k = (0, 0.5, 1) to the zone-boundary point k = (0, 0, 1.5). The least direct gap is 3.48 eV, at the zone-boundary point k = (0, 0.5, 1). Here k is in the reciprocal axes of the conventional cell."]}, "run_times": {"this_calculation": ["r²SCAN+U single point, 21 runs: from 3 s (10 atoms, 108 k-points, light settings) to 2.1 min (10 atoms, 100 k-points, spin-polarised) on 4 vCPUs, summing to 9.7 min.", "r²SCAN+U search for the lowest filling of the orbitals, 4 runs (10 atoms, spin-polarised, light settings): from 7 s (25 k-points) to 3.0 min (30 k-points) on 4 vCPUs, summing to 5.8 min.", "r²SCAN+U relaxation, 2 runs (10 atoms, spin-polarised): 27 s (108 k-points, 4 steps) and 10 min (100 k-points, 12 steps) on 4 vCPUs.", "r²SCAN+U relaxation, 2 runs (10 atoms, 100 k-points, spin-polarised): 32 s (3 steps) and 63 s (15 steps) on 16 vCPUs (AMD EPYC).", "r²SCAN+U single point with band energies, 2 runs (10 atoms, 448 k-points, spin-polarised): 8 s (bands at 51 k-points) and 15 s (bands at 139 k-points) on 16 vCPUs.", "Together these used 2.3 vCPU-hours."]}}